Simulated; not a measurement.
{"formula": "CdAl4P4Se", "space_group": "R3m", "property": "surface energy and band edges", "of": {"face": "(0 0 0 1)", "terminations": ["half a plane of Cd, with P at 2.49 Å beneath it as cut", "half a plane of Cd, with Se at 1.33 Å beneath it as cut"]}, "method": {"name": "r²SCAN on a slab, with HSE06 for the band edges that are marked so", "program": "dft", "known_error": "We haven't tested such a face's values against measurement."}, "notes": ["The surface stress is rough: in our test on one face of a metal, it went from 0.8 to 1.9 N/m with the mesh and the thickness.", "The cut leaves half of one plane on each side, and a face that ends in a whole plane can have very different values.", "The cut breaks 11.3 Cd–Se (2.63 Å) and 3.8 Cd–P (2.49 Å) bonds per nm², for the two new faces together.", "The slab's two sides differ, so its energy and stress are their means, and any pair of numbers is in the order of the terminations.", "The slab is bare and stoichiometric. A learned potential (PET-OMat) chose its cut and starting positions, from which r²SCAN relaxed it, with its middle held. A reconstruction may have been missed.", "The remaining notes are on the crystal's structure and ground state.", "The gap in r²SCAN is typically 20 to 30% too narrow, by our tests."], "caution": "Some of these results are doubtful; see the notes after them.", "values": {"mean_surface_energy_J_per_m2": 1.02, "ionisation_energy_eV": null, "electron_affinity_eV": null, "mean_tensile_surface_stress_averaged_over_directions_N_per_m": 0.9, "outer_atoms_move_out_from_slab_middle_A": [{"Cd": -0.84}, {"Cd": -1.07}]}, "structure": {"cell": {"a": 3.923, "c": 49.153}, "sites": [["Cd", "3a", 0, 0, 0], ["Al", "3a", 0, 0, 0.1938], ["Al", "3a", 0, 0, 0.3992], ["Al", "3a", 0, 0, 0.5909], ["Al", "3a", 0, 0, 0.7965], ["P", "3a", 0, 0, 0.0507], ["P", "3a", 0, 0, 0.2423], ["P", "3a", 0, 0, 0.4477], ["P", "3a", 0, 0, 0.845], ["Se", "3a", 0, 0, 0.6396]], "relaxed_in": "r²SCAN", "starting_structure": "a calculated one, made by putting other elements into a structure from the Materials Project or the Crystallography Open Database and relaxing it with the learned potential PET-OMat", "slab": {"atoms": 40, "thickness_A": 32.8, "surface_cell": {"a": 3.92, "b": 6.79, "gamma": 90.0}}}, "ground_state": {"method": "r²SCAN", "program": "dft", "energy_above_hull_meV_per_atom": 32, "magnetic_order": "none"}, "notes_on_the_results": {"notes": ["Once relaxed, the slab seems to have an electric field inside, which tilts its levels from one face to the other. So its levels are unreliable, and aren't given as values.", "Relaxing moves Cd atoms by up to 2.3 Å, so the values are of a face that has rearranged, and may no longer end as it was cut.", "The slab has no gap, because its faces have states of their own or charge passes between them. Moments or a larger reconstruction could open a gap and lower the energy."]}, "run_times": {"this_property": ["The learned potential PET-OMat, first guess at the structure, which DFT may not use (10 atoms): 11 s on 4 vCPUs (AMD EPYC).", "The learned potential PET-OMat, screening and relaxations of candidate slabs, 4 runs (at most 128 atoms): from 42 s (1 face) to 7.0 min (15 faces) on 16 vCPUs (AMD EPYC), summing to 11 min.", "r²SCAN relaxation in a fixed cell, 7 runs (cell with vacuum): from 16 s (20 atoms, 15 k-points, 5 steps) to 72 s (90 atoms, 6 k-points, 6 steps) on 16 vCPUs (AMD EPYC), summing to 4.8 min.", "r²SCAN single point, 21 runs: from 13 s (10 atoms, 272 k-points) to 6.1 min (120 atoms, 28 k-points, cell with vacuum) on 16 vCPUs, summing to 38 min.", "r²SCAN single point, 6 runs: from 13 s (10 atoms, 78 k-points) to 31 s (60 atoms, 2 k-points, cell with vacuum) on 4 vCPUs (AMD EPYC), summing to 2.1 min.", "r²SCAN single point with band energies, 2 runs (90 atoms, cell with vacuum): 2.3 min (6 k-points, bands at 17 k-points) and 2.9 min (16 k-points, bands at 15 k-points) on 16 vCPUs (AMD EPYC).", "r²SCAN single point with band energies (10 atoms, 49 k-points, bands at 1 k-point): 6 s on 4 vCPUs (AMD EPYC).", "HSE06 single point with band energies (10 atoms, 49 k-points, bands at 1 k-point): 14 s on 16 vCPUs (AMD EPYC).", "HSE06 single point, 3 runs (cell with vacuum): from 48 s (20 atoms, 18 k-points) to 2.7 min (60 atoms, 5 k-points) on 16 vCPUs (AMD EPYC), summing to 4.4 min.", "Together these used 17 vCPU-hours.", "These runs were for 6 cuts of its faces together."]}}